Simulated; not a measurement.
{"formula": "DyCu6O8Cl", "space_group": "Fm-3m", "property": "band gap", "method": {"name": "HSE06, without phonons or spin–orbit coupling", "program": "our DFT code", "known_error": "In our tests HSE06 and r²SCAN disagreed on which magnets are half-metals, as on Co₂MnSi and Co₂FeSi, and we have no test of one spin's gap against measurement."}, "notes": ["HSE06 exaggerates a metal's splitting of the spins, and can make a half-metal of one that really has no such gap, or no moments.", "The calculation keeps the crystal's symmetry, so it could miss a gap that needs orbitals or charges to order, or atoms to pair.", "The remaining notes are on the crystal's structure and ground state.", "Dy is calculated as trivalent, with its 4f electrons held in the core, so their moment and levels are left out. Its PAW file is pslibrary's, regenerated with an added f projector that was set by agreement with VASP.", "Without a U, r²SCAN can turn an insulating oxide or halide with moments into a metal.", "r²SCAN can give a metal moments that are too large, or that the real one lacks, and can choose the wrong order."], "caution": "The crystal's structure or ground state is in some doubt; see the notes after the results.", "values": {"band_gap_eV": 0.0, "gap_of_one_spin_eV": 2.47, "sizes_of_the_largest_moments_within_atomic_spheres_μB": {"Cu": 0.72}}, "structure": {"cell": {"a": 9.175}, "sites": [["Dy", "4a", 0, 0, 0], ["Cu", "24d", 0, 0.25, 0.25], ["Cl", "4b", 0.5, 0.5, 0.5], ["O", "32f", 0.1446, 0.1446, 0.1446]], "relaxed_in": "r²SCAN", "starting_structure": "a calculated one, made by putting other elements into a structure from the Materials Project or the Crystallography Open Database and relaxing it with the learned potential PET-OMat"}, "ground_state": {"method": "r²SCAN", "program": "our DFT code", "energy_above_hull_meV_per_atom": 0, "band_gap_eV": 0.0, "magnetic_order_without_4f_moments": "ferrimagnetic"}, "notes_on_the_results": {"notes": ["It is a half-metal in HSE06: the minority spin has a gap of 2.47 eV, with the Fermi level about 0.7 eV above the gap's lower edge.", "In r²SCAN it is a half-metal too.", "The remaining notes are on the crystal's structure and ground state.", "In its magnetic order, a distortion strains the crystal by up to 0.4% and shifts atoms by up to 0.03 Å, which is averaged out in the structure that is given."]}, "run_times": {"this_property": ["Our DFT code, HSE06 single point with band energies, 2 runs (16 atoms, 75 k-points, bands at 13 k-points, spin-polarised): 5.5 to 11 min each on 16 vCPUs.", "Our DFT code, PBEsol+U single point, 2 runs (16 atoms, 16 k-points, spin-polarised): 7 s each on 4 vCPUs.", "Our DFT code, PBEsol+U search for the lowest filling of the orbitals (16 atoms, 16 k-points, spin-polarised, light settings): 7 s on 4 vCPUs (AMD EPYC 9R45).", "Together these used 4.4 vCPU-hours."]}}